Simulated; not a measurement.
{"formula": "K3YAc2O6", "space_group": "C2/m", "property": "band gap", "method": {"name": "HSE06, without phonons or spin–orbit coupling, but for the values that name the coupling", "program": "dft", "known_error": "In our tests on crystals other than halides to which it gave 4 to 6 eV, HSE06 missed 14 measured band gaps by 0.4 eV on average, nearly always too narrow, and 28 edges of absorption by as much, either way."}, "notes": ["The change that spin–orbit coupling makes to the gap is from HSE06 made self-consistent with it."], "values": {"band_gap_eV": 4.76, "gap_type": "direct", "valence_top_at": "Γ", "conduction_bottom_at": "Γ", "least_direct_gap_eV": 4.76, "band_gap_with_spin_orbit_eV": 4.55, "gap_type_with_spin_orbit": "indirect", "least_direct_gap_with_spin_orbit_eV": 4.62}, "structure": {"cell": {"a": 6.438, "b": 11.169, "c": 6.601, "beta": 108.82}, "sites": [["K", "2a", 0, 0, 0], ["K", "4g", 0, 0.3414, 0], ["Y", "2d", 0, 0.5, 0.5], ["Ac", "4h", 0, 0.1671, 0.5], ["O", "4i", 0.2528, 0, 0.692], ["O", "8j", 0.2191, 0.345, 0.6938]], "relaxed_in": "r²SCAN", "starting_structure": "a calculated one from the Alexandria database"}, "ground_state": {"method": "r²SCAN", "program": "dft", "energy_above_hull_meV_per_atom": 18, "band_gap_eV": 3.9, "band_gap_with_spin_orbit_eV": 3.71, "magnetic_order": "none"}, "run_times": {"this_property": ["HSE06 single point with band energies, 2 runs (12 atoms, 3×3×3 k-mesh): 14 s (bands at 1 k-point) and 26 s (bands at 7 k-points) on 16 vCPUs (Intel Xeon).", "HSE06+SOC single point with band energies (12 atoms, 3×3×3 k-mesh, bands at 1 k-point): 3.7 min on 32 vCPUs (Intel Xeon).", "Together these used 2.1 vCPU-hours."]}}